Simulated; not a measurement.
{"formula": "SnO", "space_group": "Pmn2_1", "property": "infrared spectrum", "method": {"name": "r²SCAN+rVV10, from the harmonic vibrations at Γ and the Born charges, with the response to a field in r²SCAN", "program": "dft", "known_error": "In our tests of r²SCAN on 200 measured infrared and Raman lines of 41 crystals, half of the frequencies were within 1.6% and nine in ten within 7%, soft ones worst, but no intensity was compared with a measurement."}, "notes": ["The lines are at their harmonic, transverse frequencies. Stability away from Γ wasn't calculated. Intensities are areas, averaged over directions and for a mole of the formula as it's written. A relative one has the largest as 100, and is null where symmetry forbids the line. Brackets give the direction of the field that is absorbed. Only the main shares of the kinetic energy are given. A line with no motion named may still stretch bonds.", "The values leave out spin–orbit coupling.", "The remaining notes are on the crystal's structure and ground state.", "A real form can lie above another if it is made at high pressure or temperature. DFT can also misrank two forms, as r²SCAN puts rutile above anatase, and hcp Co above bcc.", "The gap in r²SCAN+rVV10 is typically 20 to 30% too narrow, by our tests."], "caution": "The crystal's structure or ground state is in some doubt; see the notes after the results.", "values": {"infrared_active_lines": 7, "strongest_line_cm-1": 353, "its_intensity_km_per_mol": 603, "total_intensity_km_per_mol": 1693, "highest_polar_longitudinal_frequency_cm-1": 629, "lines": [{"frequency_cm-1": 103, "symmetry": "A2", "relative_intensity": null, "raman_active": true, "kinetic_energy": "Sn 97%"}, {"frequency_cm-1": 139, "symmetry": "B2 (∥ b)", "relative_intensity": 0, "raman_active": true, "kinetic_energy": "Sn 97%"}, {"frequency_cm-1": 164, "symmetry": "A1 (∥ c)", "relative_intensity": 10, "raman_active": true, "kinetic_energy": "Sn 57%, O 43%"}, {"frequency_cm-1": 242, "symmetry": "A1 (∥ c)", "relative_intensity": 4, "raman_active": true, "kinetic_energy": "Sn 51%, O 49%"}, {"frequency_cm-1": 338, "symmetry": "B2 (∥ b)", "relative_intensity": 18, "raman_active": true, "kinetic_energy": "O 93%"}, {"frequency_cm-1": 353, "symmetry": "B1 (∥ a)", "relative_intensity": 100, "raman_active": true, "kinetic_energy": "O 88%", "motion": "stretches Sn–O"}, {"frequency_cm-1": 430, "symmetry": "A2", "relative_intensity": null, "raman_active": true, "kinetic_energy": "O 97%", "motion": "stretches Sn–O"}, {"frequency_cm-1": 496, "symmetry": "A1 (∥ c)", "relative_intensity": 69, "raman_active": true, "kinetic_energy": "O 96%", "motion": "stretches Sn–O"}, {"frequency_cm-1": 527, "symmetry": "B2 (∥ b)", "relative_intensity": 80, "raman_active": true, "kinetic_energy": "O 93%", "motion": "stretches Sn–O"}]}, "structure": {"cell": {"a": 3.303, "b": 5.757, "c": 4}, "sites": [["Sn", "2a", 0, 0.2295, 0], ["O", "2a", 0, 0.8935, 0.2154]], "relaxed_in": "r²SCAN+rVV10", "starting_structure": "a calculated one from the Materials Project"}, "ground_state": {"method": "r²SCAN+rVV10", "program": "dft", "energy_above_hull_meV_per_atom": 130, "magnetic_order": "none"}, "notes_on_the_results": {"notes": ["By symmetry, the optical modes are 2A2, seen in Raman spectra alone; and 3A1 + B1 + 3B2, seen in both Raman and infrared spectra.", "The Born charges, as means over directions and each element's atoms, are 2.69 for Sn and −2.69 for O.", "The remaining notes are on the crystal's structure and ground state.", "Another structure of this formula, a measured one (COD 1100021) in space group P4/nmm, lies 91 meV per atom below the crystal."]}, "run_times": {"this_property": ["r²SCAN+rVV10 finite-difference Γ-point phonons with their ground state (4 atoms, 180 k-points): 29 s on 16 vCPUs (AMD EPYC).", "r²SCAN DFPT permittivity and Born charges with their ground state (4 atoms, 180 k-points, 720-point k-mesh for the field's response in a reduced basis): 60 s on 4 vCPUs (AMD EPYC).", "Together these used 12 vCPU-minutes."]}}